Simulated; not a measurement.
{"series": "the core lines of amorphous Ta₂O₅ between electrodes, by the electrode", "what_changes": "the electrode, and with it the interfaces' bonds and dipoles", "about": "These values are gathered from the members' own records, and the series may have further members that aren't given here. A pair of members is compared in the methods that have both. The methods disagree on it if two put it in opposite orders, each by more than any stated margin, and it's otherwise too close to tell if one is within that margin. Signs are counted likewise. A percentage is null where the mean size is within the margin. Agreement between methods doesn't show that they're right.", "quantities": [{"quantity": "the mean O 1s binding energy from the Fermi level, in eV", "methods_and_checks": ["XPS binding energies by ΔSCF in VASP 6.6.1, with plane waves to 420 eV and PAW potentials, in the meta-GGA r²SCAN, the meta-GGA LAK and the GGA PBEsol, each self-consistent. A binding energy is the total energy with one core electron taken from one atom, less the ground state's, with the atoms held. The valence electrons relax about the hole. The hole is spherical and has no spin, and the other core electrons are frozen, so there are no multiplets, spin–orbit splittings, satellites or widths. The structures were relaxed beforehand in our DFT code's r²SCAN. The runs have the one k-point (¼, ¼, 0), 0.2 eV of Gaussian smearing and no spin. The electron goes to the Fermi level, so the cell stays neutral. The hole's periodic images are removed by this study's own model of a Gaussian charge between grounded plates, with the oxide's calculated optical permittivity. The metal's electrons screen the hole, partly on its own atom, whose gain is counted in the bands within about 1 eV of the Fermi level. Holes are made only in the metal and within about 5.5 Å of it, since in so small a cell a further one and its images can pull the oxide's conduction band down to the Fermi level. Each binding energy is calculated as a difference from the same line in a gas, and put on an absolute scale by the measured O 1s at 539.9 eV in H₂O (as given in Huang, J. Chem. Theory Comput., 20, 7990, 2024). A shift uses no measured value. Against measurements, this study's HSE06 values (r²SCAN's at metals) were off on average by 0.32 eV (28.4%) in 55 shifts of atoms at interfaces or defects (with the right sign in 50 of the 51 of 0.3 eV or more), 0.33 eV (12.1%) in 16 shifts between layers (with the right sign in 16 of the 16 of 0.3 eV or more) and 0.42 eV (42% of a typical shift of 1 eV) in 38 lines counted from another element's or from a metal's Fermi level. Our marks are 25% with nine right signs in ten for each of the first two groups, and 0.5 eV for the third. By those, the first misses. Without GeO₂'s values, whose miss led us to change Ge's PAW file, the first group was 0.29 eV (26.6%) off, and the first misses. 49 more measured values have no calculated one. A measured peak's assignment to a bonding is itself often inferred, and some were measured on another shell, as Ga's and Ge's 3d. Of the shifts in the first two groups, O's 12 were 0.50 eV (32.1%) off. As a test of the frozen core, HSE06's shifts between gas molecules were set against all-electron ΔSCF in PySCF: O 1s was, on average over 15 shifts, 0.02 eV (1%) off. Each value is a layer's mean, in one small model, and atoms of one bonding differ by a few tenths of an eV in a glass. The core is frozen but for the hole."], "members": [{"member": "in a stack of amorphous Ta₂O₅ between TiN(001) electrodes", "note": "At a gate the oxide's mean line has the screening of up to three holes, which the metal screens unevenly, so it's uncertain by a few tenths of an eV.", "LAK": 531.1}, {"member": "in a stack of amorphous Ta₂O₅ between TiN(001) electrodes with 5.2 more O per nm²", "note": "At a gate the oxide's mean line has the screening of up to three holes, which the metal screens unevenly, so it's uncertain by a few tenths of an eV.", "r²SCAN": 530.4, "LAK": 530.43, "PBEsol": 530.49}]}]}